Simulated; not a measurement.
{"material": "amorphous SiO₂/largely crystalline HfO₂ with an oxide layer of 50% C and 50% Ta", "family": "dipole layers between amorphous silica and largely crystalline hafnia", "design": {"dopant": "Ta", "codopant": "C", "share": 50}, "added_cations_1e14_per_cm2": {"C": 3.63, "Ta": 3.63}, "method": "Learned potentials made this structure. NEP89 quenched the two films, and PET-MAD relaxed them, and then, with every mass set to 25 u, melted the middle of the stack at 5000 K, held it at 3200 K for 4.5 ps, cooled it to 1400 K in 9 ps and then to 100 K, and relaxed it. r²SCAN at 500 eV (PAW, Γ point, dipole correction) then relaxed it for up to 12 steps, towards 0.12 eV/Å. Atoms tagged 0 stayed where the potentials put them, and those tagged 2 moved as one body. The undoped stacks' and crystalline oxides' values were calculated beforehand in the DFT code, with the same PAW files. A threshold shift is the vacuum step of a blank, which is the same stack with a layer of HfO₂, less this stack's. In trials with C alone, no chain of bonds joined the silica to the hafnia in 12 of 16 cells. The shift of such a cell is that of two separate faces with the oxide between them, and not of a bonded gate stack. About half of the carbon was free CO₂.", "check_against_measurements": "This method missed its check: for six elements, differences between mean shifts were 0.32 V off, where 0.25 was allowed and predicting no change gives 0.44. That supports a large change's direction, and not its size. The other quantities are unchecked.", "limits": "There is no silicon channel, gate metal or fixed charge, and the layer was put at the interface by hand. The potentials have no explicit long-range electrostatics. PET-MAD's energies favour large dipoles more than r²SCAN's do, so it probably exaggerates differences between layers. The slab's free faces can set its gap. The melt's height is fixed by an assumed volume for each oxide, which the added thickness mostly repeats.", "note": "This is one small glass. Its step scatters from glass to glass by 0.6 to 1.2 V, depending on the layer, so only the mean of many is a prediction. A state's shares are as the DFT code divides it among the atoms, and another division would give other shares.", "zero_of_the_shifts": "The blank only adds HfO₂ to HfO₂, which should shift nothing, yet its vacuum step lies 0.26 ± 0.05 V from that of the stack with no layer, for an unknown cause. So the zero of these shifts is unsure by about that much, and those from the blank were mostly more negative than the measured ones.", "threshold_shift_of_all_cells_V": {"mean": -0.28, "standard_error": 0.088, "cells": 122, "mean_from_the_stack_with_no_layer": -0.017}, "r2SCAN": {"vacuum_step_hafnia_less_silica_eV": -1.668, "slab_gap_eV": 3.639, "highest_filled_state_shares": {"O": 0.95, "Si": 0.01, "Hf": 0.01, "C": 0.03, "Ta": 0.0}, "lowest_empty_state_shares": {"O": 0.37, "Si": 0.0, "Hf": 0.23, "C": 0.01, "Ta": 0.4}, "threshold_shift_V": 0.143, "largest_force_left_eV_per_angstrom": 0.396, "dopants": {"C": {"effective_coordination_number": 2.42, "oxygen_bond_angstrom": 1.217, "share_of_its_oxygens_on_Si": 0.2, "share_of_its_oxygens_on_Hf": 0.4}, "Ta": {"effective_coordination_number": 4.64, "oxygen_bond_angstrom": 1.905, "share_of_its_oxygens_on_Si": 0.16, "share_of_its_oxygens_on_Hf": 0.79}}, "Si_O_Si_bridges": 45, "oxygens_on_one_Si": 6, "O_O_bonds": 0}, "structure_from_the_learned_potentials": {"cell_angstrom": [10.5, 10.5, 30.0], "elements": "O Si Si O O O Si O O O O Si O Si Si O Si Si O O O Si Si O O O O O O O O O Si O O O Si Si O O O Si O O O O Si O Si O Si O O O O Si O O Si Si O O Si Si O O Si O Si O O O Hf O O Hf O O Hf O O O Hf Hf Hf O O Hf O O Hf O O Hf O O O Hf O O O O O O Hf Hf O O O O O O O O O O O Hf Hf O O O O O O Hf Hf O O Hf O O Hf Hf Hf O O O O Hf O Hf Hf Hf O O O O O C O C O O O Ta O O O Ta Ta O O O O C O C O Ta", "tags": "11011110011110101111101110110111100101000000001100000110011111001001000012212211222112212211122211111112211121121222122111212212221122222111122111111111111111111111111111", "positions_angstrom": [[1.47, 2.684, 9.928], [1.783, 8.147, 9.399], [0.545, 3.571, 8.847], [9.838, 1.601, 15.468], [10.288, 4.47, 9.955], [5.703, 4.075, 12.329], [4.591, 3.076, 12.998], [4.433, 6.752, 5.26], [5.133, 9.379, 5.756], [9.322, 0.246, 10.839], [4.846, 5.486, 9.481], [9.424, 5.459, 10.861], [9.389, 0.149, 13.517], [8.955, 9.348, 6.896], [6.25, 1.026, 11.971], [5.259, 4.156, 5.316], [0.022, 7.895, 11.69], [8.71, 10.047, 12.203], [1.174, 8.77, 12.431], [5.427, 0.787, 10.571], [6.921, 7.249, 15.695], [8.358, 6.497, 8.15], [2.372, 9.698, 11.802], [3.244, 3.081, 12.08], [0.757, 2.828, 12.686], [4.256, 7.725, 7.697], [8.705, 6.437, 9.75], [10.377, 6.296, 11.892], [6.817, 6.023, 8.074], [5.18, 1.551, 13.039], [9.068, 8.48, 12.091], [7.098, 10.21, 12.345], [6.273, 0.384, 9.262], [9.848, 2.943, 7.873], [9.446, 10.3, 8.11], [3.667, 9.64, 12.798], [4.066, 5.213, 5.694], [1.846, 2.364, 11.537], [5.896, 3.523, 7.726], [5.955, 1.586, 5.801], [10.474, 4.151, 5.583], [6.244, 3.152, 6.18], [1.408, 8.662, 7.934], [2.59, 8.597, 5.693], [10.284, 9.016, 5.971], [8.441, 7.936, 7.47], [7.099, 3.776, 11.539], [7.378, 2.204, 11.816], [6.064, 0.06, 6.414], [7.864, 3.404, 5.994], [1.165, 8.214, 6.4], [2.559, 4.74, 5.246], [1.379, 4.453, 7.75], [7.566, 1.408, 9.066], [1.994, 0.755, 11.65], [1.242, 4.994, 6.198], [0.971, 6.608, 6.229], [2.518, 6.693, 9.297], [9.197, 0.129, 15.14], [8.58, 0.156, 9.406], [7.291, 9.605, 9.534], [8.397, 4.683, 11.872], [9.262, 3.897, 6.658], [3.867, 6.323, 8.487], [2.692, 9.141, 10.301], [5.434, 0.229, 7.914], [4.122, 8.143, 6.099], [0.338, 8.058, 10.108], [6.134, 4.733, 8.788], [9.126, 5.378, 7.3], [7.634, 10.082, 6.257], [3.843, 5.244, 7.293], [5.871, 9.372, 16.139], [5.483, 7.734, 22.937], [5.481, 10.457, 22.744], [8.949, 5.084, 20.58], [8.982, 7.733, 22.936], [7.234, 5.247, 24.698], [0.114, 7.624, 19.01], [3.543, 2.857, 17.364], [8.985, 10.456, 22.744], [0.232, 2.806, 24.748], [8.982, 3.954, 24.325], [5.557, 5.184, 20.651], [7.017, 2.527, 19.356], [3.731, 5.248, 24.698], [8.98, 2.482, 22.936], [1.949, 4.382, 17.512], [3.731, 8.056, 24.75], [7.232, 2.806, 24.754], [9.062, 10.268, 20.589], [8.73, 6.424, 19.039], [7.256, 6.467, 21.11], [8.984, 9.203, 24.327], [0.233, 8.055, 24.75], [0.233, 10.498, 24.701], [8.94, 8.864, 19.091], [1.814, 5.372, 20.56], [2.518, 3.724, 19.685], [6.605, 6.846, 12.72], [7.212, 1.194, 21.064], [7.18, 9.096, 20.79], [0.082, 1.224, 21.031], [0.231, 5.248, 24.698], [1.983, 3.953, 24.325], [3.945, 7.501, 18.518], [0.833, 5.603, 18.7], [5.151, 3.472, 19.728], [7.232, 10.496, 24.701], [10.078, 7.57, 16.864], [0.111, 6.48, 21.06], [8.984, 5.207, 22.741], [4.185, 8.98, 20.196], [1.983, 10.456, 22.744], [5.483, 5.208, 22.742], [5.483, 2.482, 22.938], [6.446, 2.987, 17.309], [5.483, 3.954, 24.325], [7.232, 6.618, 23.225], [5.711, 6.54, 19.123], [0.151, 3.9, 20.785], [0.308, 9.162, 20.608], [1.983, 2.482, 22.936], [7.254, 3.958, 20.845], [3.732, 2.806, 24.751], [3.732, 1.367, 23.226], [3.595, 2.064, 19.346], [7.233, 8.055, 24.752], [1.981, 5.207, 22.742], [1.982, 9.203, 24.326], [3.712, 6.056, 21.05], [0.826, 2.676, 18.018], [0.231, 6.618, 23.224], [5.483, 9.204, 24.327], [0.231, 1.367, 23.225], [1.982, 7.734, 22.934], [3.732, 10.497, 24.702], [4.203, 8.572, 16.964], [5.46, 1.048, 19.046], [2.239, 9.745, 20.584], [2.247, 0.576, 19.208], [7.231, 1.368, 23.227], [3.732, 6.618, 23.224], [5.554, 10.363, 20.662], [2.194, 1.575, 14.823], [5.432, 7.881, 11.015], [3.334, 5.788, 17.745], [4.595, 3.438, 14.606], [7.699, 5.136, 15.168], [0.008, 8.758, 16.713], [2.124, 7.773, 19.53], [7.315, 6.19, 15.41], [6.545, 8.742, 18.035], [3.653, 7.51, 13.56], [1.239, 4.105, 15.654], [7.347, 7.756, 19.387], [5.13, 9.016, 14.314], [10.267, 9.435, 15.62], [7.74, 10.224, 15.654], [5.01, 2.531, 16.249], [10.298, 2.46, 19.494], [8.834, 3.638, 19.035], [8.852, 1.173, 19.106], [3.822, 1.033, 21.155], [5.133, 0.74, 16.108], [6.014, 7.361, 11.869], [6.937, 4.035, 9.963], [4.116, 8.621, 13.59], [0.695, 9.249, 17.66], [0.797, 2.577, 14.628]]}, "structure_after_r2SCAN": {"cell_angstrom": [10.5, 10.5, 30.0], "elements": "O Si Si O O O Si O O O O Si O Si Si O Si Si O O O Si Si O O O O O O O O O Si O O O Si Si O O O Si O O O O Si O Si O Si O O O O Si O O Si Si O O Si Si O O Si O Si O O O Hf O O Hf O O Hf O O O Hf Hf Hf O O Hf O O Hf O O Hf O O O Hf O O O O O O Hf Hf O O O O O O O O O O O Hf Hf O O O O O O Hf Hf O O Hf O O Hf Hf Hf O O O O Hf O Hf Hf Hf O O O O O C O C O O O Ta O O O Ta Ta O O O O C O C O Ta", "tags": "11011110011110101111101110110111100101000000001100000110011111001001000012212211222112212211122211111112211121121222122111212212221122222111122111111111111111111111111111", "positions_angstrom": [[1.435, 2.616, 9.847], [1.798, 8.186, 9.405], [0.545, 3.571, 8.847], [9.818, 1.914, 15.349], [10.377, 4.529, 9.975], [5.724, 4.242, 12.11], [4.552, 3.315, 12.744], [4.433, 6.752, 5.26], [5.133, 9.379, 5.756], [9.31, 0.364, 10.777], [4.841, 5.466, 9.483], [9.487, 5.535, 10.855], [9.151, 0.601, 13.378], [8.955, 9.348, 6.896], [6.196, 1.16, 11.934], [5.259, 4.156, 5.316], [0.044, 8.029, 11.728], [8.647, 10.231, 12.143], [1.261, 8.837, 12.454], [5.398, 0.931, 10.519], [6.905, 7.85, 16.222], [8.358, 6.497, 8.15], [2.433, 9.759, 11.778], [3.245, 3.22, 11.791], [0.796, 2.924, 12.582], [4.256, 7.725, 7.697], [8.751, 6.481, 9.736], [10.371, 6.427, 11.9], [6.817, 6.023, 8.074], [5.127, 1.788, 12.959], [9.146, 8.7, 12.188], [7.016, 10.306, 12.248], [6.26, 0.448, 9.249], [9.848, 2.943, 7.873], [9.446, 10.3, 8.11], [3.754, 9.743, 12.744], [4.066, 5.213, 5.694], [1.861, 2.406, 11.434], [5.896, 3.523, 7.726], [5.955, 1.586, 5.801], [10.474, 4.151, 5.583], [6.244, 3.152, 6.18], [1.408, 8.662, 7.934], [2.59, 8.597, 5.693], [10.284, 9.016, 5.971], [8.441, 7.936, 7.47], [7.169, 3.864, 11.465], [7.368, 2.293, 11.792], [6.064, 0.06, 6.414], [7.864, 3.404, 5.994], [1.165, 8.214, 6.4], [2.559, 4.74, 5.246], [1.379, 4.453, 7.75], [7.55, 1.462, 8.993], [2.039, 0.818, 11.665], [1.242, 4.994, 6.198], [0.971, 6.608, 6.229], [2.527, 6.723, 9.313], [8.977, 0.554, 14.993], [8.563, 0.222, 9.36], [7.278, 9.678, 9.55], [8.469, 4.732, 11.857], [9.262, 3.897, 6.658], [3.867, 6.323, 8.487], [2.719, 9.201, 10.277], [5.434, 0.229, 7.914], [4.122, 8.143, 6.099], [0.36, 8.169, 10.143], [6.134, 4.733, 8.788], [9.126, 5.378, 7.3], [7.634, 10.082, 6.257], [3.843, 5.244, 7.293], [5.592, 9.903, 16.079], [4.948, 8.261, 22.55], [4.946, 10.984, 22.357], [8.437, 5.576, 20.198], [8.447, 8.26, 22.549], [6.699, 5.774, 24.312], [-0.422, 8.136, 18.724], [3.044, 3.454, 17.1], [8.45, 10.984, 22.357], [-0.303, 3.333, 24.362], [8.447, 4.481, 23.938], [5.016, 5.706, 20.268], [6.468, 3.063, 18.952], [3.196, 5.775, 24.312], [8.445, 3.01, 22.549], [1.481, 4.951, 17.2], [3.196, 8.583, 24.364], [6.697, 3.333, 24.367], [8.528, 10.817, 20.213], [8.204, 6.964, 18.717], [6.722, 6.99, 20.75], [8.449, 9.73, 23.94], [-0.302, 8.582, 24.363], [-0.302, 11.025, 24.314], [8.351, 9.391, 18.693], [1.306, 5.915, 20.196], [1.984, 4.242, 19.395], [6.718, 7.056, 12.238], [6.668, 1.704, 20.641], [6.736, 9.586, 20.629], [-0.442, 1.751, 20.648], [-0.304, 5.775, 24.312], [1.448, 4.48, 23.938], [3.468, 8.077, 18.241], [0.296, 6.102, 18.388], [4.611, 4.003, 19.387], [6.697, 11.023, 24.314], [9.949, 7.904, 16.569], [-0.422, 7.006, 20.694], [8.449, 5.734, 22.354], [3.592, 9.474, 19.968], [1.448, 10.983, 22.357], [4.948, 5.735, 22.356], [4.948, 3.01, 22.551], [5.844, 3.46, 16.93], [4.948, 4.481, 23.939], [6.697, 7.146, 22.838], [5.242, 7.081, 18.752], [-0.396, 4.408, 20.422], [-0.261, 9.687, 20.259], [1.448, 3.009, 22.549], [6.721, 4.499, 20.441], [3.197, 3.334, 24.364], [3.197, 1.894, 22.84], [3.047, 2.588, 19.016], [6.698, 8.582, 24.366], [1.446, 5.734, 22.355], [1.448, 9.73, 23.939], [3.2, 6.615, 20.665], [0.335, 3.249, 17.642], [-0.304, 7.145, 22.837], [4.948, 9.731, 23.94], [-0.304, 1.894, 22.839], [1.447, 8.261, 22.547], [3.197, 11.024, 24.315], [3.868, 8.972, 16.597], [4.883, 1.61, 18.669], [1.682, 10.292, 20.24], [1.709, 1.091, 18.83], [6.696, 1.895, 22.84], [3.197, 7.146, 22.838], [5.06, 10.826, 20.204], [2.321, 2.179, 14.916], [5.254, 8.02, 10.711], [2.828, 6.344, 17.554], [4.361, 3.877, 14.261], [7.84, 5.94, 15.302], [-0.323, 9.151, 16.402], [1.578, 8.324, 19.168], [7.39, 6.893, 15.742], [5.757, 9.594, 18.228], [3.896, 7.606, 13.475], [0.932, 4.584, 15.282], [6.822, 8.299, 19.188], [5.258, 9.213, 14.25], [9.928, 9.697, 15.255], [7.528, 10.748, 15.608], [4.404, 2.921, 15.9], [9.785, 2.991, 19.102], [8.31, 4.159, 18.64], [8.346, 1.699, 18.716], [3.311, 1.526, 20.774], [4.725, 1.127, 15.847], [5.985, 7.536, 11.474], [7.074, 4.081, 9.883], [4.275, 8.747, 13.523], [0.101, 9.824, 17.378], [0.76, 2.895, 14.511]]}, "run_times": ["melt and quench of 2 cells with the learned potential PET-MAD, 64 runs (170 atoms): 2,721 to 7,234 s each on 4 vCPUs (AMD EPYC, Intel Xeon).", "r²SCAN relaxation, 125 runs (170 atoms): 143 to 1,451 s each on 16 vCPUs (AMD EPYC, Intel Xeon).", "HSE06 single point, 4 runs (170 atoms): 526 to 774 s each on 16 vCPUs (AMD EPYC, Intel Xeon)."]}